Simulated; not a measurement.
{"formula": "Zr2Ta3Si4", "space_group": "P2_1/c", "property": "optical response and colour of a metal", "method": {"name": "r²SCAN", "program": "dft", "known_error": "In our tests on 21 metals, its reflectance near 633 nm missed the measured one by 4 percentage points in the median, but by 19 to 28 in copper, TiN and AuAl₂, and in an earlier test by 38 in VN."}, "notes": ["The spectrum is that of independent particles, without local fields or spin–orbit coupling. The free electrons' damping isn't calculated, but taken as 0.1 eV. The transitions between bands are smeared by 0.1 eV, and their lifetimes, which would smooth peaks and dips, are left out.", "A reflectance is a flat surface's at normal incidence, and the colour is that of its mirror reflection in daylight. They and ε are means over polarisations. The film is free-standing and has that mean ε, and the sunlight is AM1.5G. The sphere is far smaller than the wavelength, and a value for a range is a mean over photon energy.", "The lowest plasmon is taken as the first energy at which ε₁ rises through zero with an ε₂ under 2, or under 5 if that zero is sharp. The strongest peak of energy loss can lie far higher. Over 8 eV ε₁ often grazes zero, so the plasmon can be many eV wide, and another zero could have counted. Its energy hasn't been tested against measurement."], "values": {"unscreened_plasma_energy_of_free_electrons_eV": 3.32, "least_unscreened_plasma_energy_over_polarisations_eV": 3.08, "polarisation_of_plasmon_and_onset": "in the direction in which the crystal conducts best", "lowest_plasmon_eV": 19.5, "interband_onset_eV": null, "reflectance_percent": {"450 nm": 46, "550 nm": 50, "633 nm": 53, "650 nm": 53}, "permittivity_at_633_nm": {"ε1": 0.35, "ε2": 19}, "interband_ε2": {"0.5 eV": 67, "0.75 eV": 49, "1 eV": 39, "1.25 eV": 32, "1.5 eV": 26, "2 eV": 19, "3 eV": 13, "5 eV": 11}, "colour_CIELAB": {"L*": 76, "a*": 1, "b*": 4, "C*": 4}, "sunlight_absorbed_by_an_opaque_piece_percent": 44, "daylight_through_a_10_nm_film_percent": 26, "width_of_hyperbolic_range_eV": 0.0, "absorption_of_a_small_sphere_in_water_um2_per_um3": {"400 to 700 nm": 15, "700 to 1350 nm": 5.0}, "mean_interband_ε2_from_800_to_2500_nm": 41}, "structure": {"cell": {"a": 6.853, "b": 6.851, "c": 6.703, "beta": 109.27}, "sites": [["Zr", "4e", 0.3115, 0.1708, 0.4386], ["Ta", "2a", 0, 0, 0], ["Ta", "4e", 0.2481, 0.6767, 0.2537], ["Si", "4e", 0.0093, 0.1258, 0.629], ["Si", "4e", 0.4236, 0.5348, 0.6433]], "relaxed_in": "r²SCAN", "starting_structure": "a calculated one from the Alexandria database"}, "ground_state": {"method": "r²SCAN", "program": "dft", "energy_above_hull_meV_per_atom": 0, "magnetic_order": "none"}, "notes_on_the_results": {"notes": ["The free electrons' plasma energy is 3.32 eV (3.6 along b, 3.3 at 34° from c and 3.1 at 53° from a). The plasmon is given for light polarised in the direction in which the crystal conducts best. That polarisation's ε₁ first rises through zero at 0.71 eV, but with an ε₂ of 54 that is too damped to count as a plasmon. The lowest zero that is sharp, or has little loss, is the plasmon at 19.50 eV.", "For light polarised in the direction in which the crystal conducts best, the ε₂ of the transitions between bands is already over 1 at 0.3 eV, the lowest energy that is looked at, so no onset is given. A clear window, in which it stays under 1 just above the plasmon, is looked for only where the plasmon lies under 5 eV.", "At 633 nm, by axis, ε is −0.12 + 20i at 47° from a, −0.12 + 19i along b and 1.3 + 18i at 27° from c. Depending on the polarisation, the reflectance runs from 51 to 54%, a contrast of 3 points.", "The absorption of a small sphere of it in water has no strong, clear peak between 0.5 and 5 eV, but rises to 41 μm² per μm³ by 5 eV. The sphere's plasmon needs ε₁ near −3.5 and a small ε₂.", "From 6.38 eV to 6.96 eV, ε₁ is negative for one polarisation and positive for another, and that is the widest of several such stretches. But to count as hyperbolic it has to be larger in size than ε₂ in both, and no such range is 0.05 eV wide. Within that stretch it comes nearest at 6.48 eV, where ε is −0.42 + 11i at 6° from a and 0.41 + 11i nearly perpendicular to the ab plane."]}, "run_times": {"this_property": ["r²SCAN single point with independent-particle optics (18 atoms, 192 k-points, 48-point k-mesh for the optics, 221 bands, k·p interpolation between the k-points): 51 s on 16 vCPUs (AMD EPYC)."]}}